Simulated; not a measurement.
{"formula": "Y4AgGa12", "space_group": "Im-3m", "property": "relaxed structure and formation energy", "method": {"name": "r²SCAN", "program": "dft", "known_error": "On alloys and other crystals with few anions or none in our tests, it missed measured formation enthalpies by 0.05 eV per atom and volumes by 1.5% on average. Its competing phases and elements may have used any of our builds. Put on one zero, their energies agreed within 0.13 meV per atom in nine of ten, but about one magnetic run in fifty ended in another state."}, "notes": ["A learned potential took the relaxation's first steps, and DFT finished it. No distortion of lower symmetry was looked for, except any that an order of spins or orbitals brings, so the crystal may be unstable against one.", "The hull is built from a list of measured and predicted phases of these elements, in the same method. Most of those were relaxed by a learned potential and then loosely by DFT, which in a few left the potential's cell as it was.", "In our tests the cohesive energies of 22 transition metals missed by 0.4 eV per atom on average, and a compound carries its elements' errors in proportion.", "The states at the Fermi level are averaged over about 0.1 eV.", "A label such as Ga1 counts that element's sites, in the structure's order.", "The formation energy is relative to hcp Y (ferromagnetic in r²SCAN, unlike the real metal; the moments lower that metal by about 40 meV per Y atom), fcc Ag and α-Ga.", "Our list of phases has no other structure of this formula, so none was compared."], "structure": {"cell": {"a": 8.641}, "sites": [["Y", "8c", 0.25, 0.25, 0.25], ["Ag", "2a", 0, 0, 0], ["Ga", "12d", 0.25, 0, 0.5], ["Ga", "12e", 0.3067, 0, 0]], "relaxed_in": "r²SCAN", "before_relaxation": {"source": "a calculated one from the Alexandria database", "space_group": "Im-3m", "cell": {"a": 8.709}, "sites": [["Y", "8c", 0.25, 0.25, 0.25], ["Ag", "2a", 0, 0, 0], ["Ga", "12d", 0.25, 0, 0.5], ["Ga", "12e", 0.3042, 0, 0]]}}, "values": {"formation_energy_eV_per_atom": -0.542, "energy_above_hull_meV_per_atom": 14, "cohesive_energy_eV_per_atom": 3.68, "band_gap_eV": 0.0, "states_at_fermi_level_per_eV_per_atom": 0.34, "unenhanced_sommerfeld_coefficient_mJ_per_K2_per_mol_of_atoms": 0.8, "density_g_per_cm3": 6.69, "volume_Å3_per_atom": 18.98, "magnetic_order": "none", "dimensions_of_bonding": 3, "is_polar": false, "nearest_neighbours_Å": {"Ag–Ga": 2.65, "Ga–Ga": 2.73, "Y–Ga": 3.06}, "neighbours": {"Y": "12 Ga (6 at 3.06 and 6 at 3.09 Å) [distorted cuboctahedron]", "Ag": "6 Ga at 2.65 Å [octahedron]", "Ga1": "8 Ga (4 at 2.73 and 4 at 3.06 Å) and 4 Y at 3.06 Å [cuboctahedron]", "Ga2": "1 Ag at 2.65 Å, 4 Ga at 2.73 Å and 4 Y at 3.09 Å"}, "shortest_distances_of_other_pairs_Å": {"Y–Ag": 3.74}, "lowest_mixture_of_other_formulas": [{"formula": "Y3Ga8", "space_group": "C2/m", "share_of_atoms": 0.582, "formation_energy_eV_per_atom": -0.64, "structure_is_by_analogy": true}, {"formula": "YAgGa3", "space_group": "I-4m2", "share_of_atoms": 0.294, "formation_energy_eV_per_atom": -0.479, "structure_is_by_analogy": true}, {"formula": "YGa6", "space_group": "P4/nbm", "share_of_atoms": 0.123, "formation_energy_eV_per_atom": -0.345, "structure_is_from": "the Materials Project"}], "energy_above_that_mixture_meV_per_atom": 14}, "notes_on_the_results": {"notes": ["The relaxed crystal is itself among the listed phases, one from Alexandria.", "No moments survive from a start with parallel spins."]}, "run_times": {"relaxation_and_ground_state": ["The learned potential PET-MAD, first guess at the structure, which DFT may not use (17 atoms): 16 s on 4 vCPUs (Intel Xeon).", "r²SCAN single point, 4 runs (17 atoms): from 9 s (5×5×5 k-mesh, light settings) to 19 s (7×7×7 k-mesh) on 4 vCPUs (AMD EPYC), summing to 55 s.", "r²SCAN relaxation (17 atoms, 5×5×5 k-mesh, 5 steps): 10 s on 16 vCPUs (AMD EPYC).", "r²SCAN single point with band energies (17 atoms, 6×6×6 k-mesh, bands at 47 k-points): 11 s on 16 vCPUs (AMD EPYC).", "Together these used 10 vCPU-minutes."]}}